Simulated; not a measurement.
{"formula": "SrCoCuGe2", "space_group": "I-4m2", "property": "orbital make-up of the electronic states", "method": {"name": "r²SCAN, with Löwdin's projections of the states", "program": "our DFT code", "known_error": "In our tests on 61 crystals, our DFT code and VASP agreed within 0.05 eV on a centre and 1 point on a share nine times in ten, but another choice of orbitals often changes a share by 10 to 60% of itself, and typically moves a centre by 0.1 eV, or by 0.3 for an early metal's d and 0.7 for a metal's p."}, "notes": ["Our DFT code projects the states on free atoms' orbitals, made orthogonal by Löwdin's method, and our own script averages over energy, so counts and shares are approximate.", "A shell's centre is the mean energy of the middle 80% of its filled states, over all its element's atoms, and its marks are the means around their 10% and 90% points. Its count includes its share of the bonds, so a formally empty shell has one too.", "Energies are from the Fermi level, and states are counted down to −12 eV, or −17 for Ge 4s and Ge 4p. A shell may have gaps between its marks, so its centre is a mean and needn't be a level. Weight in a distant band can pull a mark far out, and the centre too.", "Densities of states are of both spins, and are converged to about 5%, except beside narrow peaks and in dips. Those at the Fermi level are averaged over about 0.1 eV, so beside a steep edge they take in its tail.", "The rest of the states lies in shells that aren't named, such as most elements' outer s, or in no orbital, as between the atoms. Most metals' empty p shells aren't projected on, so their neighbours' counts and shares take in part of that weight.", "The empty d shell of Sr is projected on for the shares, and not for the counts.", "The d shell of Sr is wide enough to take in part of the neighbours' states, so its weight at the Fermi level can be too high.", "The remaining notes are on the crystal's structure and ground state.", "r²SCAN puts the magnetic metals Cr, Fe and Co too low in energy beside many of their compounds, so one that has been made can seem unstable, most of all where that element is among its competing phases.", "r²SCAN can give a metal moments that are too large, or that the real one lacks, and can choose the wrong order."], "structure": {"cell": {"a": 4.175, "c": 10.446}, "sites": [["Sr", "2a", 0, 0, 0], ["Co", "2c", 0, 0.5, 0.25], ["Cu", "2d", 0, 0.5, 0.75], ["Ge", "4e", 0, 0, 0.367]], "relaxed_in": "r²SCAN", "starting_structure": "a calculated one from the Alexandria database"}, "values": {"filled_shells": {"Co 3d": {"electrons_per_atom": 7.8, "centre_eV": -2.25, "lower_mark_eV": -3.8, "upper_mark_eV": -0.7}, "Cu 3d": {"electrons_per_atom": 9.7, "centre_eV": -3.53, "lower_mark_eV": -4.3, "upper_mark_eV": -2.4}, "Ge 4s": {"electrons_per_atom": 1.6, "centre_eV": -8.81, "lower_mark_eV": -10.3, "upper_mark_eV": -3.7}, "Ge 4p": {"electrons_per_atom": 3.4, "centre_eV": -2.93, "lower_mark_eV": -5.4, "upper_mark_eV": -0.7}}, "states_at_the_fermi_level_per_eV_per_atom": 0.47, "mean_states_per_eV_per_atom_in_ranges_from_the_fermi_level": {"−1.5 to 0 eV": 0.66, "−0.3 to 0 eV": 0.47, "0 to 0.3 eV": 0.42, "0 to 1.5 eV": 0.43}, "shares_at_the_fermi_level_percent": {"Co 3d": 45, "Ge 4p": 26, "Sr 4d": 13, "Cu 3d": 5, "Ge 4s": 3, "the rest": 7}, "states_at_the_fermi_level_per_eV_per_atom_of_its_element": {"Sr 4d": 0.31, "Co 3d": 1.07, "Cu 3d": 0.12, "Ge 4s": 0.032, "Ge 4p": 0.31}}, "ground_state": {"method": "r²SCAN", "program": "our DFT code", "energy_above_hull_meV_per_atom": 40, "magnetic_order": "antiferromagnetic"}, "notes_on_the_results": {"notes": ["Within 1.5 eV of the Fermi level the density of states, per eV and atom and averaged over about 0.1 eV, is highest (1.08) at −1.10 eV. It stays above half of that from −2.12 to −0.63 eV, which reaches beyond those 1.5 eV. Within 1.5 eV of the Fermi level it is lowest (0.27) at +1.25 eV."]}, "run_times": {"this_property": ["Our DFT code, r²SCAN single point with density of states, 2 runs (10 atoms, 294 k-points, 1,859-point k-mesh for the density of states, spin-polarised): 2.2 to 2.4 min each on 16 vCPUs (AMD EPYC).", "Of these, the runs added for the analysis of the shells (methods run: r²SCAN) used 35 vCPU-minutes.", "Of these, the runs added for the analysis of the Fermi level (methods run: r²SCAN) used 38 vCPU-minutes.", "A calculation may also rest on runs that weren't added for it."]}}